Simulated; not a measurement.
{"formula": "FeCoP4", "space_group": "P2/m", "property": "plasma frequency and Fermi velocity", "method": {"name": "r²SCAN", "program": "The DFT code and BoltzTraP2 26.3.1", "known_error": "In our tests on 28 metals, its plasma frequencies missed the measured ones by 13% in the median and were mostly too high, most of all in the magnets Fe and FeSn, at 1.7 and 2.6 times the measured."}, "notes": ["BoltzTraP2 interpolated the bands from 948 irreducible k-points. The sums over the Fermi surface are at 300 K, without spin–orbit coupling. The plasma frequency is Drude's, unscreened. All electrons are taken to have one mean free path λ, which isn't calculated. Correlations that make electrons heavier are left out.", "These are the figures of the magnetic order that is given, and can change much with that order.", "The remaining notes are on the crystal's structure and ground state.", "r²SCAN puts the magnetic metals Cr, Fe and Co too low in energy beside many of their compounds, so one that has been made can seem unstable, most of all where that element is among its competing phases.", "r²SCAN can give a metal moments that are too large, or that the real one lacks, and can choose the wrong order."], "caution": "Some of these results are doubtful; see the notes after them.", "values": {"plasma_frequency_eV": 2.2, "rms_fermi_velocity_1e5_m_per_s": 4.37, "resistivity_times_mean_free_path_1e-16_ohm_m2": 47.2, "lowest_plasma_frequency_eV": 0.41, "highest_plasma_frequency_eV": 3.42, "resistivity_times_mean_free_path_along_best_axis_1e-16_ohm_m2": 19.6, "resistivity_times_mean_free_path_along_worst_axis_1e-16_ohm_m2": null}, "structure": {"cell": {"a": 4.882, "b": 2.81, "c": 5.605, "beta": 89.94}, "sites": [["Fe", "1a", 0, 0, 0], ["Co", "1h", 0.5, 0.5, 0.5], ["P", "2m", 0.1711, 0, 0.6324], ["P", "2n", 0.3248, 0.5, 0.1267]], "relaxed_in": "r²SCAN", "starting_structure": "a guess, made by putting other elements into another crystal's structure, and relaxing or resizing it with learned potentials"}, "ground_state": {"method": "r²SCAN", "program": "dft", "energy_above_hull_meV_per_atom": 33, "magnetic_order": "antiferromagnetic", "kind_of_order_is_decided_in_this_method": false}, "notes_on_the_results": {"notes": ["The plasma frequency is 3.42 eV along b, 1.61 along a and 0.41 along c, with a root mean square of 2.20. On their own k-mesh, these sums have 0.12 states per eV and atom at the Fermi level.", "The resistivity times λ is 19.6 × 10⁻¹⁶ Ω m² along b, 85.7 along a and 1200 along c, with a harmonic mean of 47.2. A product of over 999 isn't given as a value, since it is only rough, and the k-mesh's noise can make it far too low.", "The remaining notes are on the crystal's structure and ground state.", "The magnetic order is undecided, since the lowest states are too close to rank with confidence."]}, "run_times": {"this_property": ["r²SCAN single point with band energies, 6 runs (12 atoms, 768 k-points, spin-polarised): from 37 s (bands at 132 k-points) to 58 s (bands at 474 k-points) on 16 vCPUs (AMD EPYC), summing to 4.7 min.", "BoltzTraP2, band interpolation and Boltzmann transport, 3 runs (12 atoms, 6 bands): from 4 s (132 irreducible k-points) to 6 s (948 irreducible k-points) on 4 vCPUs (AMD EPYC), summing to 14 s.", "Together these used 76 vCPU-minutes."]}}